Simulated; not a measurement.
{"series": "Ions by the loss of H from MH2(SMe2), in the gas", "what_changes": "the central atom, M", "about": "These values are gathered from the members' own records, and the series may have further members that aren't given here. A pair of members is compared in the methods that have both. The methods disagree on it if two put it in opposite orders, each by more than any stated margin, and it's otherwise too close to tell if one is within that margin. Signs are counted likewise. A percentage is null where the mean size is within the margin. Agreement between methods doesn't show that they're right.", "quantities": [{"quantity": "the threshold at 0 K of dissociative attachment, with the electron on what is lost, in eV", "methods_and_checks": ["A threshold is the least energy that an electron has to bring for the parts at rest, with no barrier or resonance calculated, and a negative one means that the step gives out energy. Single points in PySCF, in a triple-zeta basis with diffuse functions (quadruple zeta for CCSD(T)), on ωB97X-D3(BJ) structures, with a shared spin–orbit shift and, unless the value is vertical, zero-point energy. A member may never have been made. Each ion has the lowest form that any start reached. Other isomers weren't searched for, and may lie lower. Thresholds of attachment aren't checked against measurements."], "members": [{"member": "e⁻ + SiH2(SMe2) → SiH(SMe2) + H⁻", "ωB97M-V": 2.54, "PBE0-D3(BJ)": 2.51, "r²SCAN-D4": 2.42, "B2GP-PLYP-D3(BJ)": 2.65, "CCSD(T)": 2.52}, {"member": "e⁻ + GeH2(SMe2) → GeH(SMe2) + H⁻", "ωB97M-V": 2.22, "PBE0-D3(BJ)": 2.27, "r²SCAN-D4": 2.2, "B2GP-PLYP-D3(BJ)": 2.38, "CCSD(T)": 2.27}], "agreement": {"margin": 0.05, "all methods": {"on_each_member's_sign": {"agree": 2, "disagree": 0}, "on_each_pair's_order": {"agree": 1, "disagree": 0}}, "PBE0-D3(BJ) against ωB97M-V": {"on_each_member's_sign": {"agree": 2, "disagree": 0}, "on_each_pair's_order": {"agree": 1, "disagree": 0}, "mean_difference": 0.01, "mean_absolute_difference_as_percent_of_the_mean_size": 1.7, "mean_absolute_difference_in_changes_between_members_as_percent_of_their_mean_size": 25.0}, "r²SCAN-D4 against ωB97M-V": {"on_each_member's_sign": {"agree": 2, "disagree": 0}, "on_each_pair's_order": {"agree": 1, "disagree": 0}, "mean_difference": -0.07, "mean_absolute_difference_as_percent_of_the_mean_size": 2.9, "mean_absolute_difference_in_changes_between_members_as_percent_of_their_mean_size": 31.3}, "B2GP-PLYP-D3(BJ) against ωB97M-V": {"on_each_member's_sign": {"agree": 2, "disagree": 0}, "on_each_pair's_order": {"agree": 1, "disagree": 0}, "mean_difference": 0.135, "mean_absolute_difference_as_percent_of_the_mean_size": 5.7, "mean_absolute_difference_in_changes_between_members_as_percent_of_their_mean_size": 15.6}, "CCSD(T) against ωB97M-V": {"on_each_member's_sign": {"agree": 2, "disagree": 0}, "on_each_pair's_order": {"agree": 1, "disagree": 0}, "mean_difference": 0.015, "mean_absolute_difference_as_percent_of_the_mean_size": 1.5, "mean_absolute_difference_in_changes_between_members_as_percent_of_their_mean_size": 21.9}}}, {"quantity": "the threshold at 0 K of dissociative ionisation, in eV", "methods_and_checks": ["A threshold is the least energy that an electron has to bring for the parts at rest, with no barrier or resonance calculated, and a negative one means that the step gives out energy. Single points in PySCF, in a triple-zeta basis with diffuse functions (quadruple zeta for CCSD(T)), on ωB97X-D3(BJ) structures, with a shared spin–orbit shift and, unless the value is vertical, zero-point energy. A member may never have been made. Each ion has the lowest form that any start reached. Other isomers weren't searched for, and may lie lower. The check that follows covers only the members that are marked as within it. On 16 measured thresholds of dissociative ionisation (of halomethanes, three hydrides and three carbonyls), ωB97M-V is off by a mean of 0.25 eV (2.1%), which passes the limit of 3% that was set beforehand, as do its trends."], "members": [{"member": "e⁻ + SiH2(SMe2) → SiH(SMe2)⁺ + H + 2 e⁻", "ωB97M-V": 9.44, "PBE0-D3(BJ)": 9.48, "r²SCAN-D4": 9.59, "B2GP-PLYP-D3(BJ)": 9.39, "CCSD(T)": 9.53}, {"member": "e⁻ + GeH2(SMe2) → GeH(SMe2)⁺ + H + 2 e⁻", "ωB97M-V": 9.15, "PBE0-D3(BJ)": 9.11, "r²SCAN-D4": 9.26, "B2GP-PLYP-D3(BJ)": 9.07, "CCSD(T)": 9.25}], "agreement": {"margin": 0.05, "all methods": {"on_each_member's_sign": {"agree": 2, "disagree": 0}, "on_each_pair's_order": {"agree": 1, "disagree": 0}}, "PBE0-D3(BJ) against ωB97M-V": {"on_each_member's_sign": {"agree": 2, "disagree": 0}, "on_each_pair's_order": {"agree": 1, "disagree": 0}, "mean_difference": 0.0, "mean_absolute_difference_as_percent_of_the_mean_size": 0.4, "mean_absolute_difference_in_changes_between_members_as_percent_of_their_mean_size": 27.6}, "r²SCAN-D4 against ωB97M-V": {"on_each_member's_sign": {"agree": 2, "disagree": 0}, "on_each_pair's_order": {"agree": 1, "disagree": 0}, "mean_difference": 0.13, "mean_absolute_difference_as_percent_of_the_mean_size": 1.4, "mean_absolute_difference_in_changes_between_members_as_percent_of_their_mean_size": 13.8}, "B2GP-PLYP-D3(BJ) against ωB97M-V": {"on_each_member's_sign": {"agree": 2, "disagree": 0}, "on_each_pair's_order": {"agree": 1, "disagree": 0}, "mean_difference": -0.065, "mean_absolute_difference_as_percent_of_the_mean_size": 0.7, "mean_absolute_difference_in_changes_between_members_as_percent_of_their_mean_size": 10.3}, "CCSD(T) against ωB97M-V": {"on_each_member's_sign": {"agree": 2, "disagree": 0}, "on_each_pair's_order": {"agree": 1, "disagree": 0}, "mean_difference": 0.095, "mean_absolute_difference_as_percent_of_the_mean_size": 1.0, "mean_absolute_difference_in_changes_between_members_as_percent_of_their_mean_size": 3.4}}}, {"quantity": "the threshold at 0 K of dissociative attachment, with the electron on what remains, in eV", "methods_and_checks": ["A threshold is the least energy that an electron has to bring for the parts at rest, with no barrier or resonance calculated, and a negative one means that the step gives out energy. Single points in PySCF, in a triple-zeta basis with diffuse functions (quadruple zeta for CCSD(T)), on ωB97X-D3(BJ) structures, with a shared spin–orbit shift and, unless the value is vertical, zero-point energy. A member may never have been made. Each ion has the lowest form that any start reached. Other isomers weren't searched for, and may lie lower. Thresholds of attachment aren't checked against measurements."], "members": [{"member": "e⁻ + SiH2(SMe2) → SiH(SMe2)⁻ (rearranged) + H", "note": "SiH(SMe2)⁻ has 1 stretched or broken C–S bond (3.22 Å) and 1 new Si–C contact at a bonding distance (1.95 Å). So this value isn't comparable with an intact ion's. That form came from a start with a ligand already split, which anions with most other ligands didn't have.", "ωB97M-V": 0.16, "PBE0-D3(BJ)": 0.15, "r²SCAN-D4": 0.14, "B2GP-PLYP-D3(BJ)": 0.11, "CCSD(T)": 0.11}, {"member": "e⁻ + GeH2(SMe2) → GeH(SMe2)⁻ (rearranged) + H", "note": "GeH(SMe2)⁻ has 1 stretched or broken S–C bond (3.31 Å) and 1 new Ge–C contact at a bonding distance (2.04 Å). So this value isn't comparable with an intact ion's. That form came from a start with a ligand already split, which anions with most other ligands didn't have.", "ωB97M-V": 0.34, "PBE0-D3(BJ)": 0.32, "r²SCAN-D4": 0.31, "B2GP-PLYP-D3(BJ)": 0.24, "CCSD(T)": 0.26}], "agreement": {"margin": 0.05, "all methods": {"on_each_member's_sign": {"agree": 2, "disagree": 0}, "on_each_pair's_order": {"agree": 1, "disagree": 0}}, "PBE0-D3(BJ) against ωB97M-V": {"on_each_member's_sign": {"agree": 2, "disagree": 0}, "on_each_pair's_order": {"agree": 1, "disagree": 0}, "mean_difference": -0.015, "mean_absolute_difference_as_percent_of_the_mean_size": 6.0, "mean_absolute_difference_in_changes_between_members_as_percent_of_their_mean_size": 5.6}, "r²SCAN-D4 against ωB97M-V": {"on_each_member's_sign": {"agree": 2, "disagree": 0}, "on_each_pair's_order": {"agree": 1, "disagree": 0}, "mean_difference": -0.025, "mean_absolute_difference_as_percent_of_the_mean_size": 10.0, "mean_absolute_difference_in_changes_between_members_as_percent_of_their_mean_size": 5.6}, "B2GP-PLYP-D3(BJ) against ωB97M-V": {"on_each_member's_sign": {"agree": 2, "disagree": 0}, "on_each_pair's_order": {"agree": 1, "disagree": 0}, "mean_difference": -0.075, "mean_absolute_difference_as_percent_of_the_mean_size": 30.0, "mean_absolute_difference_in_changes_between_members_as_percent_of_their_mean_size": 27.8}, "CCSD(T) against ωB97M-V": {"on_each_member's_sign": {"agree": 2, "disagree": 0}, "on_each_pair's_order": {"agree": 1, "disagree": 0}, "mean_difference": -0.065, "mean_absolute_difference_as_percent_of_the_mean_size": 26.0, "mean_absolute_difference_in_changes_between_members_as_percent_of_their_mean_size": 16.7}}}]}